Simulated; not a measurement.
{"formula": "Ba10Ge7O3", "space_group": "P-6m2", "property": "plasma frequency and Fermi velocity", "method": {"name": "r²SCAN", "program": "The DFT code and BoltzTraP2 26.3.1", "known_error": "In our tests on 28 metals, its plasma frequencies missed the measured ones by 13% in the median and were mostly too high, most of all in the magnets Fe and FeSn, at 1.7 and 2.6 times the measured."}, "notes": ["BoltzTraP2 interpolated the bands from 224 irreducible k-points. The sums over the Fermi surface are at 300 K, without spin–orbit coupling. The plasma frequency is Drude's, unscreened. All electrons are taken to have one mean free path λ, which isn't calculated. Correlations that make electrons heavier are left out."], "values": {"plasma_frequency_eV": 0.9, "rms_fermi_velocity_1e5_m_per_s": 1.52, "resistivity_times_mean_free_path_1e-16_ohm_m2": 106, "lowest_plasma_frequency_eV": 0.69, "highest_plasma_frequency_eV": 1.22, "resistivity_times_mean_free_path_along_best_axis_1e-16_ohm_m2": 68.5, "resistivity_times_mean_free_path_along_worst_axis_1e-16_ohm_m2": 146}, "structure": {"cell": {"a": 11.904, "c": 5.016}, "sites": [["Ba", "1a", 0, 0, 0], ["Ba", "3j", 0.2097, 0.7903, 0], ["Ba", "3j", 0.7884, 0.2116, 0], ["Ba", "3k", 0.4979, 0.5021, 0.5], ["Ge", "1d", "1/3", "2/3", 0.5], ["Ge", "6m", 0.2095, 0.0005, 0.5], ["O", "3j", 0.5315, 0.4685, 0]], "relaxed_in": "r²SCAN", "starting_structure": "a calculated one from the Materials Project"}, "ground_state": {"method": "r²SCAN", "program": "dft", "energy_above_hull_meV_per_atom": 46, "magnetic_order": "none"}, "notes_on_the_results": {"notes": ["The plasma frequency is 0.69 eV in the ab plane and 1.22 along c, with a root mean square of 0.90. On their own k-mesh, these sums have 0.41 states per eV and atom at the Fermi level.", "The resistivity times λ is 146 × 10⁻¹⁶ Ω m² in the ab plane and 68.5 along c, with a harmonic mean of 106."]}, "run_times": {"this_property": ["r²SCAN single point with band energies, 7 runs (20 atoms, 128 k-points): from 26 s (bands at 20 k-points) to 2.2 min (bands at 320 k-points) on 16 vCPUs (AMD EPYC), summing to 9.6 min.", "BoltzTraP2, band interpolation and Boltzmann transport, 4 runs (20 atoms, 5 bands): from 2 s (20 irreducible k-points) to 3 s (224 irreducible k-points) on 4 vCPUs (AMD EPYC), summing to 10 s.", "Together these used 2.6 vCPU-hours."]}}